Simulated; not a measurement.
{"formula": "BaAuGaGe2", "space_group": "I-4m2", "property": "plasma frequency and Fermi velocity", "method": {"name": "r²SCAN", "program": "The DFT code and BoltzTraP2 26.3.1", "known_error": "In our tests on 28 metals, its plasma frequencies missed the measured ones by 13% in the median and were mostly too high, most of all in the magnets Fe and FeSn, at 1.7 and 2.6 times the measured."}, "notes": ["BoltzTraP2 interpolated the bands from 2767 irreducible k-points. The sums over the Fermi surface are at 300 K, without spin–orbit coupling. The plasma frequency is Drude's, unscreened. All electrons are taken to have one mean free path λ, which isn't calculated. Correlations that make electrons heavier are left out."], "structure": {"cell": {"a": 4.659, "c": 10.49}, "sites": [["Ba", "2a", 0, 0, 0], ["Au", "2c", 0, 0.5, 0.25], ["Ga", "2d", 0, 0.5, 0.75], ["Ge", "4e", 0, 0, 0.3766]], "relaxed_in": "r²SCAN", "starting_structure": "a calculated one from the Alexandria database"}, "values": {"plasma_frequency_eV": 3.88, "rms_fermi_velocity_1e5_m_per_s": 7.91, "resistivity_times_mean_free_path_1e-16_ohm_m2": 27.6, "lowest_plasma_frequency_eV": 3.61, "highest_plasma_frequency_eV": 4.0, "resistivity_times_mean_free_path_along_best_axis_1e-16_ohm_m2": 25.9, "resistivity_times_mean_free_path_along_worst_axis_1e-16_ohm_m2": 31.6}, "ground_state": {"method": "r²SCAN", "program": "dft", "energy_above_hull_meV_per_atom": 55, "magnetic_order": "none"}, "notes_on_the_results": {"notes": ["The plasma frequency is 4.00 eV in the ab plane and 3.61 along c, with a root mean square of 3.88. On their own k-mesh, these sums have 0.21 states per eV and atom at the Fermi level.", "The resistivity times λ is 25.9 × 10⁻¹⁶ Ω m² in the ab plane and 31.6 along c, with a harmonic mean of 27.6."]}, "run_times": {"this_property": ["r²SCAN single point with band energies, 6 runs (5 atoms, 400 k-points): from 20 s (bands at 66 k-points) to 43 s (bands at 320 k-points) on 4 vCPUs, summing to 3.5 min.", "r²SCAN single point with band energies, 3 runs (5 atoms, 400 k-points): from 9 s (bands at 399 k-points) to 35 s (bands at 2,767 k-points) on 16 vCPUs (AMD EPYC), summing to 63 s.", "BoltzTraP2, band interpolation and Boltzmann transport, 5 runs (5 atoms, 4 bands): from 7 s (66 irreducible k-points) to 67 s (2,767 irreducible k-points) on 4 vCPUs (AMD EPYC), summing to 1.8 min.", "Together these used 38 vCPU-minutes."]}}